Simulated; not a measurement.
{"formula": "TeSe5", "space_group": "C2", "property": "point defect", "of": {"defect": "O on Se's site", "site": ["Se", "4c", 0.1149, 0.6164, 0.824]}, "method": {"name": "r²SCAN+rVV10 supercell at one k-point, searched from several starting structures in PBEsol, corrected for its size, and set against HSE06's band edges", "program": "VASP 6.6.1, with our DFT code for the band edges and the permittivity, and pydefect 0.10.1 for the correction", "known_error": "This sort of defect wasn't checked systematically, but donors' levels deeper than 0.1 eV were 0.4 eV from measured ones on average, and anion vacancies' 0.6 eV; formation energies were 0.5 eV off for Schottky and Frenkel pairs, nearly all in halides, and a like calculation of neutral oxygen vacancies was 0.8 eV off."}, "notes": ["O₂ is taken as no richer than at 1000 K and 1 bar, and all else is at 0 K.", "An electron that might trap itself beside it wasn't sought. Only the nearest neighbours are listed, so longer bonds may be left out.", "The remaining notes are on the crystal's structure and ground state.", "Without spin–orbit coupling, a narrow gap in r²SCAN+rVV10 of a compound of Sb, Te, Hg or Tl can be too wide as well as too narrow."], "values": {"host_band_gap_eV": 1.38, "stable_charges": [0, -2], "transition_levels": [{"charges": "0/-2", "above_valence_band_eV": 0.82, "below_conduction_band_eV": 0.56}], "formation_energy_with_fermi_level_at_valence_band_top_eV": {"0": 1.3, "-1": 2.31, "-2": 2.95}, "formation_energy_with_fermi_level_in_mid_gap_eV": 1.3, "growth_for_these_energies": {"favours_the_defect": "most", "chemical_potentials_from_elements_at_0_K_eV": {"O": -1.66, "Se": 0.0}, "in_equilibrium_with": ["solid TeSe₂ from the Materials Project", "solid TeO₂ from the Materials Project"]}, "capture_of_a_carrier": {"charge_before": -1, "captures": "electron", "zero_phonon_line_eV": 0.74, "relaxation_energy_eV": 0.22, "mean_phonon_energy_meV": 14, "huang_rhys_factor": 15.9, "classical_barrier_to_nonradiative_capture_eV": 0.3, "emission_peak_if_radiative_eV": 0.52, "emission_width_at_300_K_eV": 0.26}}, "structure": {"cell": {"a": 7.542, "b": 4.278, "c": 10.382, "beta": 90.66}, "sites": [["Te", "2a", 0, 0, 0], ["Se", "2b", 0, 0.9516, 0.5], ["Se", "4c", 0.1146, 0.6126, 0.3391], ["Se", "4c", 0.1149, 0.6164, 0.824]], "relaxed_in": "r²SCAN+rVV10", "starting_structure": "a calculated one, made by putting other elements into a structure from the Materials Project or the Crystallography Open Database and relaxing it with the learned potential PET-OMat"}, "ground_state": {"method": "r²SCAN+rVV10", "program": "our DFT code", "energy_above_hull_meV_per_atom": 1, "magnetic_order": "none"}, "notes_on_the_results": {"notes": ["Charges from +2 to −2 were calculated, in a supercell of 48 atoms whose images lie 11.4 Å apart. There, at one mean-value k-point, away from Γ, VASP relaxed 19 defect structures with PBEsol, and then, with r²SCAN+rVV10, the best at each charge that the defect held. A relaxation stops, often at its first step in the second functional, once it is predicted to gain under 4 meV more in the first or 8 meV in the second, and that gain is counted. One that runs out of steps may have up to 50 meV left. The size correction (after Kumagai and Oba) uses a static permittivity of 12.1 to 19.0 by axis. Of three sites it is on the one that is lowest at a charge of 0, by 0.12 and 0.22 eV in PBEsol. Its other charges were started only there, and on another site its levels may differ. Of the five sites that Se has, only three were calculated.", "Aligned by the mean electrostatic potential, HSE06's valence-band top lies 0.20 eV below r²SCAN+rVV10's, and its conduction-band bottom 0.27 eV above r²SCAN+rVV10's, whose gap is 0.90 eV with the supercell's settings. These values leave out spin–orbit coupling, which narrows the ground state's gap by 0.03 eV. Unless it is said below, a deep level stays put while those edges move, so its depth changes by that edge's shift.", "The level (0/−2) takes more than one electron at once (negative U), and there the charge −1 lies 0.18 eV higher.", "At a charge of 0, it has 1 Se at 1.83 Å and 1 Te at 2.08 Å, where Se had 1 Se at 2.41 Å and 1 Te at 2.61 Å, and lies 0.7 Å off the site. At a charge of −2, it has 2 Te at 1.94 to 2.09 Å, where Se had 1 Se at 2.41 Å and 1 Te at 2.61 Å (of which 1 Se is now 3.28 Å away), and lies 1.1 Å off the site, and one Te atom has moved 1.7 Å towards the defect's site.", "These energies put the crystal 1 meV per atom above its competing phases of other formulas, which is within the functional's error, so it is taken as level with them, which narrows the chemical potentials' range or fixes them.", "At a charge of −1 the defect can capture an electron from the conduction-band bottom, which frees 0.74 eV. The atoms then move, by 5.8 amu^½ Å in mass-weighted distance, and give 0.22 eV to phonons, so the emission peaks at 0.52 eV. Of that relaxation, 0.04 eV is the correction for the cell's size, mostly for the ions' polarisation beyond it. The motion and its forces are only those within the cell. By the forces that set off that motion, the phonons' mean energy is 14 meV, and so the Huang–Rhys factor is 16. That makes the band 0.13 eV wide at half its height in the cold, and 0.26 eV at 300 K. The two states' parabolas cross 0.30 eV up, which is the classical barrier to capture without light. Any error in HSE06's gap passes into these energies. This capture is at the level (−1/−2), 0.64 eV above the valence-band top and 0.74 eV below the conduction-band bottom. That isn't among the levels above, since the state at a charge of −1 misses being stable by 0.18 eV where it comes nearest. In that state, with one unpaired electron and 51% of the atoms' spin on one Se and one Te, it has 2 Te at 1.91 to 2.14 Å, where Se had 1 Se at 2.41 Å and 1 Te at 2.61 Å (of which 1 Se is now 3.26 Å away), and lies 1.2 Å off the site, and one Te atom has moved 1.8 Å towards the defect's site. Stiff modes rule the phonons' mean energy, so the Huang–Rhys factor is a lower bound. In our tests in GaN, this method's emission peaks were 0.15 to 0.9 eV too low.", "The remaining notes are on the crystal's structure and ground state.", "The crystal's relaxation began in space group P1 with 6 atoms in the primitive cell, and ended within 0.03 Å of the higher symmetry of space group C2."]}, "run_times": {"this_property": ["Our DFT code, r²SCAN single point, 2 runs (6 atoms): 14 s (60 k-points) and 28 s (252 k-points) on 4 vCPUs (Intel Xeon).", "Our DFT code, r²SCAN single point with band energies, 5 runs (6 atoms): from 8 s (60 k-points, bands at 15 k-points) to 53 s (60 k-points, bands at 166 k-points) on 4 vCPUs, summing to 2.1 min.", "Our DFT code, HSE06 single point with band energies (6 atoms, 96 k-points, bands at 7 k-points): 2.3 min on 16 vCPUs (Intel Xeon).", "Our DFT code, r²SCAN DFPT Γ-point phonons, permittivity and Born charges with their ground state (6 atoms, 168 k-points, 1,014-point k-mesh for the density and further k-points of its own for the field's response): 5.0 min on 16 vCPUs (Intel Xeon).", "pydefect, finite-size charge corrections, 17 runs: 2 to 4 s each on 4 vCPUs (AMD EPYC), summing to 50 s.", "Its runs, timed or not, include those on the perfect crystal, and any on an element, but not those behind its hull of competing phases."]}}